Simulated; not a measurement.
{"formula": "NbPtSi", "space_group": "Pnma", "property": "vacancy", "of": {"defect": "Nb vacancy", "charge": 0}, "method": {"name": "r²SCAN supercell, relaxed in a fixed cell", "program": "dft", "known_error": "In 25 pure metals the vacancy's energy was 0.3 eV from the measured one on average and up to 1.1 eV off; no alloy or metallic compound was checked, and of magnetic compounds only two oxides, whose O vacancies were 0.3 and 0.9 eV too high."}, "notes": ["It is in a supercell of 48 atoms that repeats every 9.8 Å.", "In the compound the chemical potential of Nb is at most its element's, and wherever it is lower, the vacancy costs less by as much.", "The values leave out spin–orbit coupling."], "values": {"formation_energy_with_its_atom_put_in_its_element_eV": 1.76, "the_same_with_no_atom_moved_eV": 2.08, "element_as": "bcc Nb (space group Im-3m)", "change_of_net_moment_muB": 0.0}, "structure": {"cell": {"a": 6.465, "b": 3.818, "c": 7.383}, "sites": [["Nb", "4c", 0.0267, 0.25, 0.1638], ["Pt", "4c", 0.1514, 0.25, 0.5656], ["Si", "4c", 0.27, 0.25, 0.8737]], "relaxed_in": "r²SCAN", "starting_structure": "a measured one from the Crystallography Open Database"}, "ground_state": {"method": "r²SCAN", "program": "dft", "energy_above_hull_meV_per_atom": 0, "magnetic_order": "none"}, "notes_on_the_results": {"notes": ["Relaxing moves the nearest atoms: 5 Si by 0.11 Å inwards on average; 6 Pt by under 0.01 Å on average; 2 Nb by 0.05 Å outwards.", "A learned potential (PET-OMat) gave DFT its first guess, and found no other low minimum by pushing the atoms around this vacancy."]}, "run_times": {"this_property": ["The learned potential PET-OMat, relaxations of a supercell with a vacancy (47 atoms, 1 defect position): 27 s on 16 vCPUs (AMD EPYC).", "r²SCAN relaxation in a fixed cell, 2 runs (3×3×3 k-mesh): 35 s (47 atoms, 5 steps) and 49 s (48 atoms, 4 steps) on 16 vCPUs (AMD EPYC).", "r²SCAN single point, 5 runs: from 13 s (12 atoms, 864 k-points) to 1.9 min (47 atoms, 6×6×6 k-mesh) on 16 vCPUs (AMD EPYC), summing to 4.8 min.", "r²SCAN single point (12 atoms, 108 k-points): 11 s on 4 vCPUs (AMD EPYC).", "Together these used 1.8 vCPU-hours.", "Its runs, timed or not, include those on the perfect crystal, but not any shared ones behind its element's energy."]}}